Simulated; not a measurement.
{"title": "Diffusion of Re through Nb₂N, by Nb vacancies", "series": ["Guests in Nb₂N, on the Nb site", "Re in conducting nitrides, on a metal's site"], "method": "Plane-wave PAW DFT in our DFT code, in a neutral periodic cell of the ideal crystal, of fixed size, at 0 K, with no zero-point energy or spin–orbit coupling. The learned potential PET-OMat-S 1.0 proposed starting structures, and gives none of the values. r²SCAN relaxed them with quicker settings: a 2×2×2 k-mesh, a smearing of 0.2 eV, coarser grids, larger cores for a host's late metals, and plane waves that fade out around 390 eV. r²SCAN's energies are single points at those structures, on a 6×6×6 mesh (interpolated from a coarser one) with that cutoff at 510 eV and a search for lower electronic and magnetic states, and are extrapolated from a smearing of 0.1 eV to none. PBEsol, RPBE and optB86b-vdW gave single points on the coarse mesh, with spin only where r²SCAN has moments and with those structures stretched to each one's own lattice, and take r²SCAN's correction for the mesh. As a second code, VASP repeated r²SCAN's single points on the coarse mesh, at 600 eV and with its own PAW datasets, and takes the same correction. It's left out where its run seems to have lost the guest's moment, or didn't converge.", "search": "The potential found 29 forms and tried 114 paths between them. r²SCAN then made 22 relaxations, screened the saddles that could matter by single points, and made 12 climbing-image elastic bands, from bent starts. No saddle's vibrations were calculated. The search allows one vacancy, within 5.5 Å of the guest, and at most one host atom on a wrong site, so it leaves out clusters of vacancies. This is diffusion through the perfect lattice, while in a real film grain boundaries are often much faster.", "definitions": "The migration barrier is the highest saddle of the lowest path found on which the guest can travel without end, over the defect's lowest form. The pair has to travel as a whole, so the vacancy must also get round the guest, or leave it and come back. A binding energy is positive where the two attract. The activation energies are the highest saddle over the lone guest on its site, with and without the cost of making the vacancy, and hold at low temperature while few guests are paired. But where a vacancy costs less than the binding energy, most guests on these sites are paired in equilibrium, so the one with equilibrium vacancies counts from the pair, and equals the migration barrier. Clusters aren't allowed for. A guest that prefers another sort of site has to pay that difference too. A removed host atom goes to a reservoir at either of two limits. Each is where the host meets that pure element (body-centred cubic Nb; N₂ gas) or, if that comes first, where the other element's vacancies cost nothing. Each method has its own limits, which are named as in r²SCAN. These are outer bounds, which ignore antisites, the host's other compounds and any that the guest would form. A relaxation volume is by how much the defect would swell the crystal at a fixed shape (which the bulk modulus also assumes), and directions are on the conventional cell's three axes.", "known_errors": "Against measurements, the main method's activation energies with equilibrium vacancies, taken at a pure element's chemical potential or midway between the two and not at these records' narrower limits, were 51% off on average (2.25 eV, and at worst 101% too high, for Mo in MoSi₂) for 10 cases in TiC, ZrC, NbC, NiAl, MoSi₂, TiSi₂, CoSi₂ and TiN, and 9 were too high. That misses our mark for the values. The other functionals erred alike. The cell's size and the search's limits explain a part. The rest, which wasn't tested, is probably that real samples are off stoichiometry, and diffuse by clusters of defects or along boundaries. So diffusion in a real film may be many decades faster. The barrier wasn't checked apart from the other terms. In tests, a final mesh 1.6 times as dense moved 9 barriers by 0.01 eV on average (0.4% of their size, and 0.03 eV at most), and 21 vacancies' formation energies by 0.03 eV on average (1.4% of their size, and 0.13 eV at most). Cells of twice the size moved 14 barriers by 0.09 eV on average (3.0% of their size, and 0.39 eV at most), and 12 vacancies' formation energies by 0.07 eV on average (2.3% of their size, and 0.29 eV at most). VASP in our DFT code's place moved 7 barriers by 0.01 eV on average (0.3% of their size, and 0.02 eV at most), and 4 vacancies' formation energies by 0.01 eV on average (0.3% of their size, and 0.02 eV at most). The search can miss a lower path or form. Of 53 routes that a test searched again, twice as hard and with other potentials, 4 ended with a saddle or a resting form over 0.1 eV lower, and 2 with one that much higher, by up to 23% of the barrier. Binding energies are less sure in proportion. The denser mesh moved 7 of them by 0.03 eV on average (9% of their size, and 0.06 eV at most), and the larger cells moved 10 by 0.04 eV (10%, and 0.14 eV at most).", "host": {"name": "Nb₂N", "structure": "ε-Fe₂N type, a hexagonal metal with half its octahedral holes filled", "space_group": "P-31m (162)", "r²SCAN lattice constants, Å": [5.304, 5.304, 4.977], "r²SCAN bulk modulus, GPa": 270, "supercell": "108 sites, at least 11.72 Å from their images", "formation energy, eV per atom": {"r²SCAN": -1.05, "PBEsol": -1.07, "RPBE": -0.81, "optB86b-vdW": -1.05, "r²SCAN in VASP": -1.06}, "r²SCAN mean Bader charges, e": {"Nb": 0.89, "N": -1.78}, "r²SCAN chemical potentials, in eV from the pure elements'": {"Nb-rich": {"Nb": 0.0, "N": -3.15}, "N-rich": {"Nb": -1.58, "N": 0.0}}}, "values": {"migration barrier, eV": {"r²SCAN": 3.15, "PBEsol": 3.4, "RPBE": 3.0, "optB86b-vdW": 3.19, "r²SCAN in VASP": 3.15}, "vacancy's formation energy, eV": {"against pure Nb": {"r²SCAN": 2.93, "PBEsol": 3.18, "RPBE": 2.66, "optB86b-vdW": 3.1, "r²SCAN in VASP": 2.93}, "Nb-rich": {"r²SCAN": 2.93, "PBEsol": 3.18, "RPBE": 2.66, "optB86b-vdW": 3.1, "r²SCAN in VASP": 2.93}, "N-rich": {"r²SCAN": 1.35, "PBEsol": 1.58, "RPBE": 1.44, "optB86b-vdW": 1.52, "r²SCAN in VASP": 1.34}}, "activation energy with equilibrium vacancies, eV": {"Nb-rich": {"r²SCAN": 5.73, "PBEsol": 6.24, "RPBE": 5.32, "optB86b-vdW": 5.95, "r²SCAN in VASP": 5.73}, "N-rich": {"r²SCAN": 4.15, "PBEsol": 4.63, "RPBE": 4.1, "optB86b-vdW": 4.37, "r²SCAN in VASP": 4.14}}, "binding energy of the lowest pair, eV": {"r²SCAN": 0.36, "PBEsol": 0.34, "RPBE": 0.34, "optB86b-vdW": 0.34, "r²SCAN in VASP": 0.36}, "activation energy at a fixed concentration of vacancies, eV": {"r²SCAN": 2.8, "PBEsol": 3.06, "RPBE": 2.66, "optB86b-vdW": 2.85, "r²SCAN in VASP": 2.8}, "r²SCAN binding energy of a pair 4.98 Å apart, partly with the quicker settings, eV": 0.05, "the path's highest hop that moves the guest": {"in which": "the guest moves 3.14 Å", "its top over the lowest pair, eV": {"r²SCAN": 3.15, "PBEsol": 3.4, "RPBE": 3.0, "optB86b-vdW": 3.19, "r²SCAN in VASP": 3.15}}, "directions": "That barrier is for travel within the (0 0 1) plane or any equivalent. A vacancy that goes further than 5.5 Å from the guest wasn't tried, and might open more directions at that barrier.", "migration barrier in all three dimensions (an upper bound), eV": {"r²SCAN": 3.65, "PBEsol": 3.66, "RPBE": 3.51, "optB86b-vdW": 3.57, "r²SCAN in VASP": 3.65}, "agreement": "r²SCAN, PBEsol, RPBE and optB86b-vdW put the migration barrier from 3.00 to 3.40 eV, a spread of 13% of r²SCAN's value."}, "rates": {"about": "Each is log₁₀ of a rate in s⁻¹, as ν exp(−E/kT) with that functional's energy. ν is 2.8 THz, the frequency in a sine-shaped well of the limiting hop's r²SCAN height, length and mass. That leaves out the entropy and the number of equivalent hops, which can add two or more decades, and an error of 0.1 eV is 0.75 decades at 400 °C.", "one pair's passages over the highest saddle": {"100 °C": {"r²SCAN": -30.1, "PBEsol": -33.5, "RPBE": -28.1, "optB86b-vdW": -30.6}, "400 °C": {"r²SCAN": -11.2, "PBEsol": -13.0, "RPBE": -10.0, "optB86b-vdW": -11.4}, "800 °C": {"r²SCAN": -2.4, "PBEsol": -3.5, "RPBE": -1.7, "optB86b-vdW": -2.5}}}, "the lowest form, in r²SCAN": {"form": "The guest is on a site of Nb, 0.16 Å from its centre. Empty site: Nb (3.2 Å from the guest).", "guest's nearest atoms' distances, Å": {"N": [2.07, 2.12, 2.12]}, "guest's Bader charge, e": -0.05, "guest's Bader volume, Å³": 20.1, "guest's moment, μB": 0.0, "relaxation volume, Å³": -7.2, "atoms around the guest (x y z from it, Å)": "N -0.79 1.37 1.33; N 1.79 -0.09 -1.14; N -0.81 -1.59 -1.14; Nb 0.05 2.93 0.09; Nb -2.56 1.42 0.09; Nb 0.93 1.43 -2.40; Nb -1.70 -0.09 -2.40; Nb 2.68 1.39 0.12; Nb -2.55 -1.62 0.12; Nb 0.94 -1.63 -2.41; Nb 0.99 1.35 2.56; Nb -1.66 -0.18 2.57; Nb 2.65 -1.62 0.16; Nb 0.08 -3.10 0.16"}, "the highest saddle, in r²SCAN": {"on a hop in which": "the guest moves 3.14 Å", "guest's nearest atoms' distances, Å": {"N": [2.01], "Nb": [2.51, 2.53]}, "guest's Bader charge, e": -0.42, "guest's Bader volume, Å³": 22.2, "guest's moment, μB": 0.0, "relaxation volume, Å³": -0.7, "atoms around the guest (x y z from it, Å)": "N 0.27 -0.53 -1.92; Nb 1.11 -2.16 -0.65; Nb -0.82 1.10 2.13; Nb 1.94 -0.38 1.88; Nb -0.62 -1.91 1.91; N -2.44 1.12 0.73; Nb -1.46 2.55 -0.52; Nb -0.61 1.03 -2.94; N 0.26 2.64 -1.80; N 2.99 1.10 0.74; N 0.23 -0.45 3.26"}, "path": {"about": "Energies here are r²SCAN's with the quicker settings, over form A, which is the lowest with the final ones. These hops can be repeated without end, and each round advances the guest by 2.65 Å along [1 1 0] on average.", "forms": {"A": {"energy, eV": 0.0, "form": "The guest is on a site of Nb, 0.16 Å from its centre. Empty site: Nb (3.2 Å from the guest)."}, "B": {"energy, eV": 0.1, "form": "The guest is on a site of Nb, 0.12 Å from its centre. Empty site: Nb (3.2 Å from the guest)."}, "C": {"energy, eV": 0.32, "form": "The guest is on a site of Nb, 0.03 Å from its centre. Empty site: Nb (3.0 Å from the guest)."}}, "hops": [{"from": "A", "to": "B", "in which": "an atom of Nb moves 2.86 Å", "top, eV": 2.7}, {"from": "B", "to": "C", "in which": "the guest moves 3.14 Å", "top, eV": 3.1}, {"from": "C", "to": "B", "in which": "an atom of Nb moves 2.9 Å", "top, eV": 3.07}, {"from": "B", "to": "A", "in which": "an atom of Nb moves 2.86 Å", "top, eV": 2.7}]}, "run_times": ["r²SCAN relaxation of the perfect supercell, in our DFT code (108 atoms): 61 s on 16 vCPUs (AMD EPYC).", "r²SCAN single points at the full cutoff, on the fine mesh with a search for lower electronic states, and on the coarse mesh, in our DFT code, 2 runs (107 to 108 atoms): 606 to 679 s each on 16 vCPUs (AMD EPYC).", "single points in PBEsol, RPBE, optB86b-vdW, in our DFT code, 2 runs (107 to 108 atoms): 134 to 146 s each on 8 vCPUs (AMD EPYC).", "relaxations of a reference crystal or molecule in each functional, in our DFT code, 8 runs (1 to 9 atoms): 7 to 87 s each on 8 vCPUs (AMD EPYC).", "a search for forms and paths with the learned potential PET-OMat-S 1.0, which only proposes structures (107 atoms): 910 s on 8 vCPUs (Intel Xeon).", "a stretch of the search for the lowest path, which is many r²SCAN relaxations and elastic bands, in our DFT code (107 atoms): 323 s on one H100.", "r²SCAN single points at the full cutoff, on the fine mesh with a search for lower electronic states, and on the coarse mesh, in our DFT code, 7 runs (107 to 108 atoms): 33 to 39 s each on one H100.", "single points in PBEsol, RPBE, optB86b-vdW, in our DFT code, 2 runs (107 to 108 atoms): 15 to 31 s each on one H100.", "a search for single sites' forms with the learned potential PET-OMat-S 1.0, which only proposes structures, 2 runs (107 to 108 atoms): 69 to 229 s each on 4 vCPUs (AMD EPYC, Intel Xeon).", "r²SCAN relaxations of one site, in our DFT code, 2 runs (107 to 108 atoms): 274 to 442 s each on 8 vCPUs (AMD EPYC, AMD EPYC 9755)."]}